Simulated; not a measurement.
{"subject": "a clean grain boundary", "material": "Ru (hcp)", "boundary": "(10-11)[1-210] symmetric tilt boundary", "method": "Plane-wave PAW DFT in our DFT code, at 0 K, without vibrations or spin–orbit coupling. The cell is a periodic bicrystal of 28 atoms, with two equivalent boundaries about 14 Å apart. r²SCAN relaxed its atoms (to 0.01 eV/Å, from a shaken start in place of the program's test for saddles) and its third vector, with the other two held at r²SCAN's bulk lattice. The boundary's energy is the bicrystal's excess over the perfect crystal, on the same k-points in the plane. The work of separation is the energy to part one boundary into two faces in the same repeat, so it has no plastic work and no larger reconstruction. The faces are as the cut leaves them, and may keep part of the boundary. r²SCAN relaxed the faces on a coarser mesh, and their energy is on the bicrystal's. The values in PBEsol and RPBE are single points on r²SCAN's structures, scaled evenly to each method's own bulk volume. The bicrystal's mesh has 256 k-points, a Gaussian smearing of 0.15 eV is extrapolated to none, and the smooth cutoff's middle is 450 eV in r²SCAN, 450 eV in PBEsol and 450 eV in RPBE. The search for lower electronic states was on for these energies.", "search": "Potentials only proposed the structures. 1,969 trials, many with annealing, varied the grains' slide and the boundary's number of atoms, in repeats of up to 7 coincidence cells. Most ran on the learned potential NEP89, and the learned potential PET-MAD ranked the best. The first two searches, which were independent, ended on the same energy. No other form came close on the potential, and r²SCAN relaxed this one. The cut is the weakest that the potential found among 11 flat and wavy ones.", "lab_check": "This sort missed its lab check, of clean boundaries in metals. The median of three of our higher-energy boundaries stood for a polycrystal. The energies were measured hot, and ours are at 0 K. Works of separation are unchecked.", "our_tests": "These are of samples from all our crystals. Of 62 boundaries searched again, about three times as long and from other seeds, 4 fell by 3 to 5% in energy and no other by over 1%. In 30, grains 1.7 times as thick changed the energy by 1.3% on average (at most 6.5%), and the excess volume by 0.03 Å (10% of its mean). Relaxing 13 again, with no symmetry and the program's own tolerances and test for saddles, left 12 within 0.5%, while one grain of the other transformed. On six, VASP's r²SCAN was within 3% of our DFT code's in the work of separation, and in the energy within 4%, or 0.003 J/m² for a twin of 0.02.", "geometry": {"relation": "The upper grain is the lower one turned by 180° about the boundary's normal.", "disorientation_deg": 58, "lower_grain's_directions": {"x": "[1-210]", "y": "[10-1-2]"}, "r²SCAN_lattice_constants_A": [2.704, 2.704, 4.262], "in_series": ["symmetric tilt about [1-210], at 122° (the tilt angle, which is 0° on (0001))", "twins by 180° about the boundary's normal"]}, "boundary_energy_J_m2": {"r²SCAN": 0.59, "PBEsol": 0.62, "RPBE": 0.534}, "work_of_separation_J_m2": {"r²SCAN": 5.73, "PBEsol": 6.1, "RPBE": 4.85}, "agreement": "The methods agree on the sign of the boundary's energy, and span 15% of r²SCAN's value. The methods agree on the sign of the work of separation, and span 22% of r²SCAN's value.", "r²SCAN_form": {"about": "A bond joins atoms within 3.24 Å. An atom is disturbed if its nearest shells, of twelve or more atoms, lie, as a root mean square, over a tenth of the shortest bond from their places in either grain. A hole's radius is the distance from its middle to the nearest nucleus. Counts are for one boundary.", "excess_volume_A3_per_A2": 0.06, "repeat_in_coincidence_cells": 1, "repeat's_area_A2": 13.2, "the_boundary's_plane_is": "a mirror", "disturbed_atoms_per_nm2": 15.2, "net_bonds_missing_per_nm2": 0.0, "bonds_cut_in_separation_per_nm2": 53.2, "shortest_distances_A": {"bicrystal": {"Ru–Ru": 2.53}, "bulk": {"Ru–Ru": 2.64}}, "roomiest_hole's_radius_A": {"bicrystal": 1.89, "bulk": 1.89}}, "r²SCAN_sites": {"about": "The 4 most disturbed of the boundary's unlike sites, and then the bulk's.", "columns": ["element", "height_over_the_boundary_A", "in_each_repeat", "bonds", "shortest_bond_A", "mean_bond_A", "voronoi_volume_A3", "bader_charge_e"], "rows": [["Ru", 0.0, 1, 11, 2.53, 2.61, 13.0, 0.0], ["Ru", 0.0, 1, 13, 2.62, 2.75, 14.1, 0.0], ["Ru", 1.88, 2, 12, 2.61, 2.68, 13.6, -0.01], ["Ru", 2.28, 2, 12, 2.53, 2.69, 13.7, 0.01], ["Ru", "bulk", null, 12, 2.64, 2.67, 13.5, 0.0]]}, "r²SCAN_structure": {"about": "The relaxed bicrystal, in Cartesian Å. One boundary lies at z = 14.43, and the other at about 0.", "cell": [[2.704, 0.0, 0.0], [-1.352, 4.863, 0.0], [0.0, 0.0, 28.861]], "atoms": ["Ru 2.03 2.20 0.00", "Ru 0.68 4.44 0.00", "Ru 0.68 0.77 1.88", "Ru 0.68 3.35 2.28", "Ru 2.03 1.86 3.98", "Ru -0.68 4.47 4.30", "Ru 0.68 2.99 6.02", "Ru 2.03 0.75 6.36", "Ru -0.68 4.12 8.07", "Ru 0.68 1.87 8.41", "Ru 2.03 0.39 10.13", "Ru -0.68 3.01 10.46", "Ru 0.68 1.52 12.15", "Ru 0.68 4.10 12.55", "Ru -0.68 2.67 14.43", "Ru 0.68 0.43 14.43", "Ru 0.68 4.10 16.32", "Ru 0.68 1.52 16.71", "Ru -0.68 3.01 18.41", "Ru 2.03 0.39 18.73", "Ru 0.68 1.87 20.45", "Ru -0.68 4.12 20.79", "Ru 2.03 0.75 22.50", "Ru 0.68 2.99 22.84", "Ru -0.68 4.47 24.57", "Ru 2.03 1.86 24.89", "Ru 0.68 3.35 26.58", "Ru 0.68 0.77 26.98"]}, "run_times": ["search for the boundary's low forms, on the learned potential NEP89 (in LAMMPS) and the learned potential PET-MAD, 2 runs: 399 to 450 s each on 16 vCPUs (AMD EPYC).", "r²SCAN relaxation of the bulk, in our DFT code (2 atoms): 21 s on 16 vCPUs (AMD EPYC).", "r²SCAN relaxation of one form of the boundary, with single points of it and of the perfect crystal, in our DFT code (28 atoms): 92 s on 8 vCPUs (AMD EPYC).", "search for the boundary's lowest vacancy and self-interstitial, on the search's potentials (140 atoms): 103 s on 16 vCPUs (AMD EPYC).", "r²SCAN relaxation of the boundary's supercell, in our DFT code, 2 runs (140 atoms): 38 to 116 s each on 16 vCPUs (AMD EPYC).", "search for the weakest cut, on the learned potential PET-MAD (28 atoms): 29 s on 16 vCPUs (AMD EPYC).", "r²SCAN relaxation and single point of the cleaved cell, in our DFT code (28 atoms): 235 s on 16 vCPUs (AMD EPYC).", "r²SCAN single points of the bicrystal and the perfect crystal, in our DFT code (28 atoms): 456 s on 16 vCPUs (AMD EPYC).", "PBEsol relaxation of the bulk, in our DFT code (2 atoms): 17 s on 16 vCPUs (AMD EPYC).", "PBEsol single points of the bicrystal and the perfect crystal, in our DFT code (14 atoms): 254 s on 8 vCPUs (AMD EPYC).", "PBEsol single point of the cleaved cell, in our DFT code (28 atoms): 93 s on 16 vCPUs (AMD EPYC).", "RPBE relaxation of the bulk, in our DFT code (2 atoms): 17 s on 16 vCPUs (AMD EPYC).", "RPBE single points of the bicrystal and the perfect crystal, in our DFT code (14 atoms): 275 s on 8 vCPUs (AMD EPYC).", "RPBE single point of the cleaved cell, in our DFT code (28 atoms): 137 s on 16 vCPUs (AMD EPYC)."]}